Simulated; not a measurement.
{"formula": "SrRhIrP2", "space_group": "P3_221", "property": "elastic stiffness", "method": {"name": "r²SCAN, from the stresses under strains of about 1% with the atoms relaxed, at 0 K", "program": "dft", "known_error": "In our tests of r²SCAN on semiconductors and insulators without moments, the bulk modulus was typically 6% from the measured one (167 crystals), and the shear modulus 4%, mostly too high (57). The strained cells have tetrahedra with Blöchl's correction."}, "notes": ["The constants are the independent ones, in Voigt's notation, with x along a and y in the plane of a and b.", "The first three moduli are a polycrystal's, as Hill's means of Reuss's and Voigt's bounds, and they give the sound speeds and the Debye temperature. The hydrostatic bulk modulus is a single crystal's, in the limit of zero pressure. The minimum conductivity is Cahill's estimate of what vibrations alone would carry in the same solid fully disordered, at high temperature, and isn't the crystal's.", "An elastically stable crystal can still have unstable vibrations.", "The values leave out spin–orbit coupling."], "caution": "The crystal's structure or ground state is in some doubt; see the notes after the results.", "structure": {"cell": {"a": 6.729, "c": 7.075}, "sites": [["Sr", "3a", 0.4013, 0, "2/3"], ["Rh", "3a", 0.8716, 0, "2/3"], ["Ir", "3b", 0.4855, 0, "1/6"], ["P", "6c", 0.1216, 0.7831, 0.0404]], "relaxed_in": "r²SCAN", "starting_structure": "a calculated one, made by putting other elements into a structure from the Materials Project or the Crystallography Open Database and relaxing it with the learned potential PET-OMat"}, "values": {"bulk_modulus_GPa": 136, "shear_modulus_GPa": 57.3, "young_modulus_GPa": 151, "poisson_ratio": 0.32, "elastically_stable": true, "elastic_constants_GPa": {"C11": 199, "C12": 113, "C13": 93.9, "C33": 228, "C44": 72.5, "C14": 7.4}, "density_g_per_cm3": 7.99, "hydrostatic_bulk_modulus_GPa": 136, "bulk_modulus_bounds_GPa": [136, 136], "shear_modulus_bounds_GPa": [55.2, 59.3], "universal_anisotropy_index": 0.37, "bulk_over_shear_modulus": 2.38, "young_moduli_along_x_y_z_GPa": [125, 125, 171], "linear_compressibilities_along_x_y_z_per_TPa": [2.5, 2.5, 2.33], "longitudinal_sound_speed_km_per_s": 5.16, "transverse_sound_speed_km_per_s": 2.68, "mean_sound_speed_km_per_s": 3.0, "debye_temperature_K": 337, "minimum_lattice_thermal_conductivity_W_per_m_K": 0.84}, "ground_state": {"method": "r²SCAN", "program": "dft", "energy_above_hull_meV_per_atom": 0, "magnetic_order": "none"}, "notes_on_the_results": {"notes": ["The remaining notes are on the crystal's structure and ground state.", "In r²SCAN, a gap as narrow as this crystal's is often half the real one, or less."]}, "run_times": {"this_property": ["r²SCAN relaxation in a fixed cell for the elastic constants, 4 runs (15 atoms, 10×10×10 k-mesh): from 80 s (4 steps) to 1.9 min (5 steps) on 16 vCPUs, summing to 6.4 min."]}}